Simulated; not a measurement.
{"formula": "CeBr3F", "space_group": "Pmma", "property": "spin–orbit splittings at the band edges", "method": {"name": "r²SCAN with spin–orbit coupling", "program": "dft", "known_error": "In our tests on 11 semiconductors with no atom heavier than tellurium, r²SCAN's split-off energies were typically 5% under the measured ones (in Carrier and Wei, arXiv:cond-mat/0403409), while its gaps are usually too narrow, and its spin splittings have had only one test against measurement (Sakano et al., arXiv:1205.3005)."}, "notes": ["The bands, and so the gap, were made self-consistent with spin–orbit coupling, with no atom moved.", "The crystal has an inversion, which with time reversal keeps every level twofold, so no band's spins are split.", "Coordinates of k are in the reciprocal axes of the conventional cell."], "caution": "The crystal's structure or ground state is in some doubt; see the notes after the results.", "values": {"r²SCAN_gap_without_the_coupling_eV": 0.7, "r²SCAN_gap_with_the_coupling_eV": 0.64, "valence_top_at": "near k = (0, 0.33, 0.5)", "conduction_bottom_at": "near k = (0, 0.25, 0)", "valence_spin_splitting_meV": 0, "valence_spin_splitting_coefficient_α_eV_Å": 0, "conduction_spin_splitting_meV": 0, "conduction_spin_splitting_coefficient_α_eV_Å": 0}, "structure": {"cell": {"a": 8.907, "b": 4.121, "c": 7.272}, "sites": [["Ce", "2e", 0.25, 0, 0.1117], ["Br", "2f", 0.25, 0.5, 0.4052], ["Br", "4i", 0.0531, 0, 0.771], ["F", "2f", 0.25, 0.5, 0.9938]], "relaxed_in": "r²SCAN+rVV10", "starting_structure": "a calculated one from the Alexandria database"}, "ground_state": {"method": "r²SCAN+rVV10", "program": "dft", "energy_above_hull_meV_per_atom": 28, "magnetic_order": "none"}, "notes_on_the_results": {"notes": ["Without the coupling, neither edge is a threefold level that lies clear of the other bands, so no split-off energy is given.", "The remaining notes are on the crystal's structure and ground state.", "The crystal's relaxation began in space group P2_1/m with 10 atoms in the primitive cell, and ended within 0.03 Å of the higher symmetry of space group Pmma.", "At its size, the gap in r²SCAN+rVV10 is typically 20 to 40% too narrow, by our tests, and can be under half the real one."]}, "run_times": {"this_property": ["r²SCAN single point, 2 runs (10 atoms): 11 s (40 k-points) and 22 s (144 k-points) on 4 vCPUs (Intel Xeon).", "r²SCAN single point with band energies (10 atoms, 90 k-points, bands at 166 k-points): 11 s on 16 vCPUs (Intel Xeon).", "r²SCAN single point with band energies, 2 runs (10 atoms, 90 k-points): 23 s (bands at 36 k-points) and 25 s (bands at 10 k-points) on 4 vCPUs (Intel Xeon).", "r²SCAN+SOC single point with band energies (10 atoms, 60 k-points, with a search for the band edges over many further k-points): 6 s on 16 vCPUs (AMD EPYC).", "Together these used 9.9 vCPU-minutes."]}}